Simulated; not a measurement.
{"formula": "Zr3SnCN", "space_group": "P-3m1", "property": "optical response and colour of a metal", "method": {"name": "r²SCAN", "program": "dft", "known_error": "In our tests on 21 metals, its reflectance near 633 nm missed the measured one by 4 percentage points in the median, but by 19 to 28 in copper, TiN and AuAl₂, and in an earlier test by 38 in VN."}, "notes": ["The spectrum is that of independent particles, without local fields or spin–orbit coupling. The free electrons' damping isn't calculated, but taken as 0.1 eV. The transitions between bands are smeared by 0.1 eV, and their lifetimes, which would smooth peaks and dips, are left out.", "A reflectance is a flat surface's at normal incidence, and the colour is that of its mirror reflection in daylight. They and ε are means over polarisations. The film is free-standing and has that mean ε, and the sunlight is AM1.5G. The sphere is far smaller than the wavelength, and a value for a range is a mean over photon energy.", "The lowest plasmon is taken as the first energy at which ε₁ rises through zero with an ε₂ under 2, or under 5 if that zero is sharp. The strongest peak of energy loss can lie far higher. Over 8 eV ε₁ often grazes zero, so the plasmon can be many eV wide, and another zero could have counted. Its energy hasn't been tested against measurement."], "structure": {"cell": {"a": 3.31, "c": 20.109}, "sites": [["Zr", "1a", 0, 0, 0], ["Zr", "1b", 0, 0, 0.5], ["Zr", "2d", "1/3", "2/3", 0.1297], ["Zr", "2d", "1/3", "2/3", 0.3706], ["Sn", "2c", 0, 0, 0.251], ["C", "2d", "1/3", "2/3", 0.93], ["N", "2d", "1/3", "2/3", 0.5636]], "relaxed_in": "r²SCAN", "starting_structure": "a calculated one from the Open Quantum Materials Database"}, "values": {"unscreened_plasma_energy_of_free_electrons_eV": 3.34, "least_unscreened_plasma_energy_over_polarisations_eV": 2.01, "polarisation_of_plasmon_and_onset": "across c", "lowest_plasmon_eV": 16.01, "interband_onset_eV": null, "reflectance_percent": {"450 nm": 51, "550 nm": 57, "633 nm": 57, "650 nm": 57}, "permittivity_at_633_nm": {"ε1": -1.8, "ε2": 23}, "interband_ε2": {"0.5 eV": 56, "0.75 eV": 52, "1 eV": 36, "1.25 eV": 28, "1.5 eV": 27, "2 eV": 23, "3 eV": 12, "5 eV": 9.5}, "plasmonic_quality_−ε1/ε2_at_633_nm": 0.08, "colour_CIELAB": {"L*": 80, "a*": -1, "b*": 5, "C*": 5}, "sunlight_absorbed_by_an_opaque_piece_percent": 42, "daylight_through_a_10_nm_film_percent": 23, "width_of_hyperbolic_range_eV": 0.0, "absorption_of_a_small_sphere_in_water_um2_per_um3": {"400 to 700 nm": 16, "700 to 1350 nm": 4.8}, "mean_interband_ε2_from_800_to_2500_nm": 39}, "ground_state": {"method": "r²SCAN", "program": "dft", "energy_above_hull_meV_per_atom": 43, "magnetic_order": "none"}, "notes_on_the_results": {"notes": ["The free electrons' plasma energy is 3.34 eV (3.8 across c and 2.0 along c). The plasmon is given for light polarised across c, where the crystal conducts best. That polarisation's ε₁ first rises through zero at 0.56 eV, but with an ε₂ of 55 that is too damped to count as a plasmon. The lowest zero that is sharp, or has little loss, is the plasmon at 16.01 eV.", "For light polarised across c, the ε₂ of the transitions between bands is already over 1 at 0.3 eV, the lowest energy that is looked at, so no onset is given. A clear window, in which it stays under 1 just above the plasmon, is looked for only where the plasmon lies under 5 eV.", "At 633 nm, by axis, ε is −2.7 + 25i across c and 0.12 + 19i along c. Depending on the polarisation, it reflects 59% across c and 53% along c, a contrast of 6 points.", "The absorption of a small sphere of it in water has no strong, clear peak between 0.5 and 5 eV, but rises to 48 μm² per μm³ by 5 eV. The sphere's plasmon needs ε₁ near −3.5 and a small ε₂.", "From 3.59 eV to 5.27 eV, ε₁ is negative for one polarisation and positive for another, and that is the widest of several such stretches. But to count as hyperbolic it has to be larger in size than ε₂ in both, and no such range is 0.05 eV wide. Within that stretch it comes nearest at 4.24 eV, where ε is −1.6 + 8.9i across c and 4.6 + 8.1i along c."]}, "run_times": {"this_property": ["r²SCAN single point with independent-particle optics (12 atoms, 441 k-points, 149 bands, k·p interpolation between the k-points): 97 s on 4 vCPUs (AMD EPYC)."]}}